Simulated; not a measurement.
{"formula": "NiCo(TeO3)2", "space_group": "C2", "property": "magnetic ground state among collinear orders", "method": {"name": "r²SCAN+U (U = 2.4 eV on Ni and 2.3 eV on Co)", "program": "dft", "known_error": "On oxides and halides with a U in our tests, it told rightly whether a magnet has a net moment or is an antiferromagnet in 158 of 184, missed measured ordered moments by 0.3 μB on average, and gave an order to 10 of 11 that really have none. Its competing phases and elements may have used any of our builds. Put on one zero, their energies agreed within 0.13 meV per atom in nine of ten, but about one magnetic run in fifty ended in another state."}, "notes": ["The moments are spins alone, and a site's is that within a sphere whose radius is about 0.4 of its atom's shortest bond.", "A label such as O1 counts that element's sites, in the structure's order.", "The values with spin–orbit coupling rest on a further run, with no atom moved and the spins started along c. All the others leave it out.", "In our tests on oxides, the gap in r²SCAN with a U missed measured ones by 0.5 eV on average, and was about as often too wide as too narrow."], "caution": "Some of these results are doubtful; see the notes after them.", "values": {"magnetic_order": "ferrimagnetic", "kind_of_order_is_decided_in_this_method": true, "net_moment_μB_per_formula_unit": 1.0, "magnetisation_T": 0.081, "site_moments_μB": {"Ni": -1.69, "Co": 2.51, "O1": -0.03}, "with_spin_orbit": {"sizes_of_spin_moments_μB": {"Ni": 1.69, "Co": 2.51}, "net_spin_moment_μB_per_formula_unit": 1.0}, "without_it_on_the_same_k_points": {"sizes_of_spin_moments_μB": {"Ni": 1.69, "Co": 2.51}, "net_spin_moment_μB_per_formula_unit": 1.0}, "list_of_orders": [{"order": "the ground state's order (spins opposed in all of the Co–Ni pairs at 3.76 Å, all at 3.99 Å and none of the Ni–Ni pairs at 5.75 Å)", "energy_meV_per_magnetic_atom": -18.3}, {"order": "spins opposed in half of the Co–Ni pairs at 3.76 Å, all at 3.99 Å and half of the Ni–Ni pairs at 5.75 Å", "energy_meV_per_magnetic_atom": -16.1}, {"order": "spins opposed in all of the Co–Ni pairs at 3.76 Å, half at 3.99 Å and half of the Ni–Ni pairs at 5.75 Å", "energy_meV_per_magnetic_atom": -14.3}, {"order": "parallel spins", "energy_meV_per_magnetic_atom": 0}]}, "structure": {"cell": {"a": 9.413, "b": 6.586, "c": 5.826, "beta": 127.56}, "sites": [["Ni", "2a", 0, 0, 0], ["Co", "2b", 0, 0.5864, 0.5], ["Te", "4c", 0.2329, 0.1677, 0.7704], ["O", "4c", 0.0406, 0.2022, 0.7845], ["O", "4c", 0.071, 0.7484, 0.839], ["O", "4c", 0.2325, 0.443, 0.6734]], "relaxed_in": "r²SCAN+U (U = 2.4 eV on Ni and 2.3 eV on Co)", "starting_structure": "a calculated one from the Alexandria database"}, "ground_state": {"method": "r²SCAN+U", "program": "dft", "energy_above_hull_meV_per_atom": 46}, "notes_on_the_results": {"notes": ["By their coarse meshes of k-points, the list's energies can be several meV off.", "Spins are opposed in all of the Co–Ni pairs at 3.77 Å and in all at 3.99 Å. The pairs that O bridges at over 140° are Co–O–Ni at 3.99 Å (146°), all opposed.", "This is the lowest state found from 11 collinear starts. The list's distances and energies, per Ni or Co atom, are from rougher runs with fewer k-points, on the structure relaxed from parallel spins. With the two compared states relaxed and with the full k-points, this state lies 19.5 meV per Ni or Co atom below parallel spins. The list leaves out further states, from −14.2 up.", "The electrons with a U may settle in several states, and this is the lowest that a search found in this cell."]}}